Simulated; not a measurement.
{"formula": "Mn2Pd2Au", "space_group": "C2/m", "property": "altermagnetism and spin splitting", "method": {"name": "r²SCAN", "program": "dft", "known_error": "Its classing of a given order agreed with a second analysis for all 137 antiferromagnets in our tests, so it is as sure as the calculated order and structure."}, "notes": ["The values leave out spin–orbit coupling.", "The remaining notes are on the crystal's structure and ground state.", "r²SCAN can give a metal moments that are too large, or that the real one lacks, and can choose the wrong order.", "r²SCAN's large moments on Mn made several metals' volumes over 5% too large in our tests."], "values": {"is_altermagnet": false, "largest_spin_moment_within_a_sphere_μB": 4.13}, "structure": {"cell": {"a": 8.713, "b": 3.91, "c": 6.124, "beta": 132.63}, "sites": [["Mn", "4i", 0.4095, 0, 0.2108], ["Pd", "4i", 0.2005, 0, 0.612], ["Au", "2a", 0, 0, 0]], "relaxed_in": "r²SCAN", "starting_structure": "a calculated one from the Alexandria database"}, "ground_state": {"method": "r²SCAN", "program": "dft", "energy_above_hull_meV_per_atom": 50, "magnetic_order": "antiferromagnetic"}, "notes_on_the_results": {"notes": ["In the calculated order, spins are opposed in all of the Mn–Mn pairs at 2.73 Å and in all at 2.91 Å. The real crystal's pattern can be another.", "It isn't an altermagnet, since a translation takes one spin's atoms to the other's, which makes the two spins' bands the same at every k-point. None of the orders that were searched is one."]}}